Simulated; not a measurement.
{"formula": "Rb2MoO2S2", "space_group": "C2/c", "property": "lattice thermal conductivity", "of": {"temperature_K": 300}, "method": {"name": "the phonons' Boltzmann equation with three-phonon, four-phonon and isotope scattering, and wave-like tunnelling between branches, on forces from r²SCAN+rVV10", "program": "The DFT code, and phono3py 4.13, with our own scripts for the force constants, the four-phonon rates and the isotopes' scattering", "known_error": "In our test of r²SCAN near 300 K on 44 crystals that are bonded in three dimensions, it lay typically 13% above single crystals' measured values and 50% above polycrystals', and one in ten was off by a factor of 2. Our first tests had four-phonon rates from the quartic constants alone. With this record's method, on r²SCAN's or r²SCAN+rVV10's forces from the DFT code, 68 crystals' conductivities near 300 K lay a median of 12% above their measured values, and missed them by a factor of 1.3 on average. Most of those have no molecular ion."}, "notes": ["The crystal is taken as perfectly ordered, and any mixing of its elements on one kind of site, as in a solid solution, would usually lower the conductivity, and greatly if their masses differ widely.", "The conductivity is a mean over directions, for the perfect lattice as it is at 0 K, whether or not that survives to this temperature.", "The force constants were fitted to the forces in 100 randomly displaced supercells, with Born charges found by perturbation theory with r²SCAN.", "The strongest bonds set the cubic forces' share, which says little of a loosely held atom.", "The carriers' medians are weighted by the heat that each mode carries, and that of the free path needn't be the product of the other two. These medians follow whichever modes still carry the heat, so more scattering can raise them.", "Branches are counted from the lowest at each wavevector.", "The phonons' mesh has 630 wavevectors, and a listed mode's share of the heat is that of all its equivalent wavevectors together. The modes nearest Γ also stand for the longer waves that the mesh misses, so their shares, and those of the lowest frequencies, depend on the mesh.", "Tunnelling between branches is in the conductivity, and is left out of the shares of the heat and of the medians.", "Wavevectors q are in the reciprocal axes of the conventional cell.", "The remaining notes are on the crystal's structure and ground state.", "The gap in r²SCAN+rVV10 is typically 20 to 30% too narrow, by our tests."], "caution": "Some of these results are doubtful; see the notes after them.", "values": {"conductivity_W_per_m_K": 0.94, "conductivity_by_axis_W_per_m_K": {"a": 1.0, "b": 0.96, "c": 0.88}, "principal_conductivities_W_per_m_K": [0.86, 0.96, 1.0], "isotopically_pure_conductivity_W_per_m_K": null, "conductivity_in_100_nm_grains_W_per_m_K": 0.82, "conductivity_by_axis_within_one_100_nm_grain_W_per_m_K": {"a": 0.88, "b": 0.84, "c": 0.79}, "frequency_below_which_heat_is_carried_in_100_nm_grains_cm-1": {"50%": 38, "90%": 192}, "percent_of_heat_by_the_lowest_three_branches_in_100_nm_grains": 59, "lattice_thermal_diffusivity_mm2_per_s": 0.65, "isochoric_heat_capacity_MJ_per_m3_K": 1.45, "heat_carriers": {"median_free_path_nm": 8.8, "median_speed_km_per_s": 1.6, "median_lifetime_ps": 5.0, "percent_of_heat_capacity_that_carries_half_the_heat": 2.0}, "frequency_below_which_heat_is_carried_cm-1": {"50%": 35, "90%": 113}, "percent_of_heat_by_frequency_cm-1": {"0 to 50": 70, "50 to 100": 18, "100 to 150": 3, "150 to 200": 0, "200 to 250": 0, "250 to 300": 1, "300 to 350": 1, "350 to 400": 0, "400 to 450": 0, "450 to 500": 5, "over 500": 2}, "percent_of_heat_by_branch": {"1": 20, "2": 23, "3": 21, "4": 9, "5": 3, "6": 2, "7 to 42": 22}, "modes_that_carry_the_most_heat": [{"branch": 3, "at": "q = (1/5, 0, 0)", "equivalent_wavevectors": 2, "frequency_cm-1": 21, "speed_km_per_s": 3.0, "lifetime_ps": 27, "percent_of_heat": 2.3}, {"branch": 3, "at": "q = (0, 1/9, 0)", "equivalent_wavevectors": 2, "frequency_cm-1": 18, "speed_km_per_s": 3.6, "lifetime_ps": 20, "percent_of_heat": 1.9}, {"branch": 2, "at": "q = (1/5, 0, −1/7)", "equivalent_wavevectors": 2, "frequency_cm-1": 10, "speed_km_per_s": 2.5, "lifetime_ps": 31, "percent_of_heat": 1.9}, {"branch": 3, "at": "q = (1/5, 1/9, 0)", "equivalent_wavevectors": 4, "frequency_cm-1": 27, "speed_km_per_s": 3.1, "lifetime_ps": 11, "percent_of_heat": 1.6}, {"branch": 3, "at": "q = (1/5, 1/9, −1/7)", "equivalent_wavevectors": 4, "frequency_cm-1": 24, "speed_km_per_s": 3.0, "lifetime_ps": 11, "percent_of_heat": 1.5}, {"branch": 2, "at": "q = (1/5, 1/9, 0)", "equivalent_wavevectors": 4, "frequency_cm-1": 15, "speed_km_per_s": 1.7, "lifetime_ps": 30, "percent_of_heat": 1.3}, {"branch": 3, "at": "q = (0, 1/9, 1/7)", "equivalent_wavevectors": 4, "frequency_cm-1": 26, "speed_km_per_s": 3.2, "lifetime_ps": 8.7, "percent_of_heat": 1.3}, {"branch": 3, "at": "q = (1/5, 0, −1/7)", "equivalent_wavevectors": 2, "frequency_cm-1": 16, "speed_km_per_s": 2.8, "lifetime_ps": 16, "percent_of_heat": 1.2}], "heat_capacity_weighted_anharmonic_linewidth_percent_of_frequency": 3.0, "cubic_forces_at_classical_thermal_displacements_percent_of_harmonic": 17, "four_phonon_percent_of_heat_carrying_phonons_scattering": 13, "tunnelling_percent_of_conductivity": 13}, "structure": {"cell": {"a": 11.172, "b": 7.351, "c": 9.553, "beta": 118.86}, "sites": [["Rb", "8f", 0.2008, 0.0574, 0.3362], ["Mo", "4e", 0, 0.578, 0.25], ["O", "8f", 0.1474, 0.4446, 0.3231], ["S", "8f", 0.0139, 0.2442, 0.9453]], "relaxed_in": "r²SCAN+rVV10", "starting_structure": "a calculated one from the Materials Project"}, "ground_state": {"method": "r²SCAN+rVV10", "program": "dft", "energy_above_hull_meV_per_atom": 0, "magnetic_order": "none"}, "notes_on_the_results": {"notes": ["The isotopes' scattering is by Tamura's formula, with each atom's density of modes from our own sum over 23,809 wavevectors, in place of phono3py's widths.", "The four-phonon rates are our own sum of the golden rule. Beside the quartic constants, their amplitude has the cubic ones in second order, which cancel much of the quartic term where stiff bonds swing.", "Resonances, which the three-phonon rates already count, are subtracted from the four-phonon ones, and a rate that then falls below zero is set to zero.", "The isotopically pure conductivity isn't given, since it's sensitive to the four-phonon rates. A mode whose rate is set to zero may be left with hardly any scattering but the isotopes'.", "The direction of the lowest principal value lies 6° from the normal to a and b.", "The conductivity would be 16% higher without four-phonon scattering, and 1% lower in the relaxation-time approximation.", "Our own correction for the longest sound waves, which phono3py's mesh samples poorly, gives 9% of the conductivity.", "The grains' walls are taken to scatter every phonon. The conductivity in grains includes 0.13 W/(m K) of tunnelling, which was calculated again with the walls' scattering added to the modes' widths. The values by axis within one grain include tunnelling.", "Tunnelling isn't calculated again for the mean value without four-phonon scattering, but is held at 0.13 W/(m K).", "By the fitted force constants, the lowest optical mode at Γ is 32 cm⁻¹, moving the atoms mostly along a, with 53% of its kinetic energy on Rb, 24% on Mo and 17% on S; and the lowest mode of the waves that double the cell, at q = (0, 0, 1/2), is 19 cm⁻¹, moving the atoms mostly along a, with 49% of its kinetic energy on Rb, 26% on Mo and 18% on S. Under 40 cm⁻¹ the fit can be off by tens of cm⁻¹, and can hide a weak instability. A mode can be low because its atoms are heavy, so these shares needn't show which atom is held most loosely.", "A separate calculation of its harmonic spectrum, by frozen waves, found no imaginary mode at its own wavevectors."]}, "run_times": {"this_property": ["Drawing of randomly displaced supercells: 2 s on 4 vCPUs (AMD EPYC).", "r²SCAN+rVV10 single point, 82 runs: from 6 s (42 atoms, 4 k-points) to 17 s (70 atoms, 4 k-points) on 16 vCPUs, summing to 14 min.", "r²SCAN+rVV10 single point, 22 runs (2 k-points): from 16 s (42 atoms) to 25 s (56 atoms) on 4 vCPUs (AMD EPYC), summing to 8.0 min.", "r²SCAN DFPT permittivity and Born charges with their ground state (14 atoms, 48 k-points, further k-points of its own for the field's response): 16 s on 16 vCPUs (AMD EPYC).", "phono3py and our own script, phonon Boltzmann transport with three-phonon scattering and randomly sampled four-phonon processes, after a fit of force constants to given forces (14 atoms, 630 three-phonon q-points): 20 min on 16 vCPUs (AMD EPYC).", "Together these used 9.6 vCPU-hours."]}}